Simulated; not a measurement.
{"formula": "Ca2MnO3", "space_group": "I4/mmm", "property": "magnetic ordering temperature, exchange couplings and magnons", "method": {"name": "r²SCAN+U (U = 1.7 eV on Mn) fit to collinear orders' energies, with a classical Monte Carlo", "program": "The DFT code and UppASD 6.0.2", "known_error": "On oxides and fluorides with a U it was mostly too low, and came within a quarter of the measured ordering temperature for 7 of 9 in our first test but only 1 of 11 in a second, where it gave 0.1 to 2 times the measured one, and it was far too high for a ferromagnetic iodide."}, "notes": ["The couplings are from the energies of collinear orders, with the relaxed crystal held. 16 runs were made, in cells of up to 24 atoms. The k-meshes have 36 to 80 points.", "The Curie–Weiss temperature is much rougher than an ordering temperature, and can have the wrong sign where couplings compete.", "A coupling's neighbours are the number of such pairs that an atom of its first site has, on average.", "With the same couplings, quantum spins S would have mean-field and Curie–Weiss temperatures (S + 1)/S times as large as these classical ones.", "With a U the couplings and magnons may still be too strong. Classical spins order too low, which can hide that in the temperature.", "The remaining notes are on the crystal's structure and ground state.", "In our tests on oxides of divalent Mn or Ni, the gap in r²SCAN with a U was mostly too narrow, by up to 1.8 eV.", "r²SCAN+U can choose the wrong magnetic order, or give one to a crystal that really has none."], "caution": "Some of these results are doubtful; see the notes after them.", "values": {"neel_temperature_K": 31, "mean_field_temperature_K": 74, "curie_weiss_temperature_K": -114, "model_keeps_the_order": true, "magnon_bandwidth_meV": 9.3, "fastest_magnon_speed_km_per_s": 4.7, "mean_spins_with_what_they_induce_μB": {"Mn": 5.0}, "chief_couplings": [{"pair": "Mn–Mn", "distance_Å": 3.33, "neighbours": 4, "spins": "half opposed", "J_meV": -2.05}, {"pair": "Mn–Mn", "distance_Å": 4.71, "neighbours": 4, "spins": "opposed", "J_meV": -4.95}, {"pair": "Mn–Mn", "distance_Å": 6.66, "neighbours": 4, "spins": "parallel", "J_meV": -0.19}, {"pair": "Mn–Mn", "distance_Å": 7.34, "neighbours": 8, "spins": "half opposed", "J_meV": -0.05}, {"pair": "Mn–Mn", "distance_Å": 7.44, "neighbours": 8, "spins": "half opposed", "J_meV": -0.05}]}, "structure": {"cell": {"a": 3.329, "c": 13.907}, "sites": [["Ca", "4e", 0, 0, 0.3374], ["Mn", "2a", 0, 0, 0], ["O", "2b", 0, 0, 0.5], ["O", "4e", 0, 0, 0.1608]], "relaxed_in": "r²SCAN+U (U = 1.7 eV on Mn)", "starting_structure": "a calculated one from the Materials Project"}, "ground_state": {"method": "r²SCAN+U", "program": "dft", "energy_above_hull_meV_per_atom": 27, "magnetic_order": "antiferromagnetic"}, "notes_on_the_results": {"notes": ["They are fitted to E = −Σ J e·e over pairs of unit vectors, so a positive J favours parallel spins. There are 5 couplings, out to 7.4 Å, which take in those of longer bonds. The fit misses the energies by 0.04 meV per spin, where those energies span 24 meV per spin.", "All of one atom's couplings add up to: Mn +19.0 meV. In such a sum each counts as positive where it favours this order. In the model, parallel spins lie 24 meV per spin above this order, with the structure held.", "In the model this order is stable against every small turn, so no spiral, canting or other order lies lower.", "In one direction its order has next to no stiffness, since its layers or chains are hardly coupled or since couplings cancel, and a lone layer or chain of such spins never quite orders. So the Monte Carlo's figure is only an estimate: the temperature at which the order spreads across the finite sample that was simulated, or across one of its layers. Whether and where the real crystal orders would depend on its anisotropy and on quantum fluctuations, which are left out.", "The magnons are from linear spin-wave theory without anisotropy. The long waves' speed in the slowest direction couldn't be settled."]}, "run_times": {"this_property": ["r²SCAN+U single point, 10 runs (spin-polarised): from 13 s (12 atoms, 64 k-points) to 39 s (24 atoms, 45 k-points) on 4 vCPUs (Intel Xeon), summing to 3.8 min.", "r²SCAN+U single point, 6 runs (24 atoms, spin-polarised): from 10 s to 23 s (both of those: 48 k-points) on 16 vCPUs (Intel Xeon), summing to 1.7 min.", "UppASD, classical Heisenberg Monte Carlo temperature scan with the model's ground state and spin waves (2 spins and 28 couplings per cell, supercells of some thousands of spins): 14 s on 16 vCPUs (Intel Xeon).", "Together these used 47 vCPU-minutes."]}}